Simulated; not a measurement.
{"formula": "Sr3Au2", "space_group": "R-3", "property": "vacancy", "of": {"defect": "Au vacancy", "charge": 0}, "method": {"name": "r²SCAN supercell, relaxed in a fixed cell", "program": "dft", "known_error": "In 25 pure metals the vacancy's energy was 0.3 eV from the measured one on average and up to 1.1 eV off; no alloy or metallic compound was checked, and of magnetic compounds only two oxides, whose O vacancies were 0.3 and 0.9 eV too high."}, "notes": ["It is in a supercell of 60 atoms that repeats every 12.7 Å.", "Its cell was run without spin, so no moment was looked for.", "In the compound the chemical potential of Au is at most its element's, and wherever it is lower, the vacancy costs less by as much.", "The values leave out spin–orbit coupling."], "structure": {"cell": {"a": 9.653, "c": 18.552}, "sites": [["Sr", "3a", 0, 0, 0], ["Sr", "6c", 0, 0, 0.2006], ["Sr", "18f", 0.0115, 0.2624, 0.5931], ["Au", "18f", 0.0239, 0.6115, 0.5673]], "relaxed_in": "r²SCAN", "starting_structure": "a measured one from the Crystallography Open Database"}, "values": {"formation_energy_with_its_atom_put_in_its_element_eV": 1.79, "the_same_with_no_atom_moved_eV": 1.87, "element_as": "fcc Au (space group Fm-3m)", "change_of_net_moment_muB": null}, "ground_state": {"method": "r²SCAN", "program": "dft", "energy_above_hull_meV_per_atom": 0, "magnetic_order": "none"}, "notes_on_the_results": {"notes": ["Relaxing moves the nearest atoms: 1 Au by 0.06 Å outwards; 8 Sr by between 0.10 Å inwards and 0.14 Å outwards.", "A learned potential (PET-OMat) gave DFT its first guess, and found no other low minimum by pushing the atoms around this vacancy."]}, "run_times": {"this_property": ["The learned potential PET-OMat, relaxations of a supercell with a vacancy (59 atoms, 1 defect position): 17 s on 16 vCPUs (Intel Xeon).", "r²SCAN relaxation in a fixed cell, 2 runs (3×3×3 k-mesh, 4 steps): 3.1 min (59 atoms) and 3.3 min (60 atoms) on 16 vCPUs (AMD EPYC).", "r²SCAN single point, 4 runs: from 9 s (15 atoms, 108 k-points) to 6.7 min (59 atoms, 100 k-points) on 16 vCPUs (AMD EPYC), summing to 9.8 min.", "Together these used 4.4 vCPU-hours.", "Its runs, timed or not, include those on the perfect crystal, but not any shared ones behind its element's energy."]}}